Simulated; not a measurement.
{"material": "amorphous Zr₇₉Si₂₁", "nominal_atomic_percent": {"Si": 21.0, "Zr": 79.0}, "how_its_cells_were_made": "The learned potential PET-MAD-S 1.6 cooled 6 melts of about 100 atoms (starting temperature 2400 to 2600 K) at 26 to 28 K/ps, with its pressure corrected to DFT's, to 45% of their starting temperature, and then to 300 K in a few ps. VASP, in r²SCAN at one k-point, without spin, then relaxed each glass's atoms and volume at 0 K. So fast a quench leaves more disorder than a real glass has, and the composition may really crystallise or unmix.", "cell": "Number 2 of 6. One cell's values scatter about the glass's.", "atoms_in_the_cell": {"Si": 21, "Zr": 79}, "structure": {"method": "A learned potential's quench, relaxed in r²SCAN by VASP.", "cubic_cell_side_angstrom": 12.833, "positions_angstrom": {"Si": [[0.48, 9.5, 5.76], [5.36, 10.07, 0.72], [12.16, 0.61, 11.51], [2.48, 8.85, 11.84], [7.2, 2.0, 11.18], [8.56, 9.38, 11.42], [7.17, 9.22, 4.28], [10.23, 12.29, 8.01], [7.71, 7.61, 8.76], [6.41, 11.64, 7.05], [10.83, 9.98, 4.99], [10.29, 5.5, 10.68], [12.13, 7.34, 2.15], [3.81, 0.92, 4.36], [9.41, 1.33, 5.19], [7.24, 6.03, 7.02], [2.61, 10.17, 3.91], [0.5, 2.85, 8.38], [3.63, 3.75, 10.49], [2.36, 4.92, 5.15], [6.54, 3.61, 3.46]], "Zr": [[10.99, 10.91, 10.7], [4.18, 5.44, 2.96], [4.07, 11.04, 8.27], [4.54, 1.48, 11.84], [8.98, 8.23, 6.29], [7.43, 11.32, 2.39], [3.26, 9.0, 6.25], [10.19, 7.58, 12.75], [5.55, 2.98, 8.82], [1.96, 7.12, 1.18], [11.31, 2.99, 10.4], [12.45, 12.08, 1.01], [9.12, 3.76, 12.49], [2.63, 4.13, 0.4], [2.71, 4.41, 7.98], [8.31, 3.91, 9.39], [6.0, 12.8, 9.6], [8.23, 10.55, 8.81], [12.71, 9.21, 0.16], [4.47, 2.56, 1.91], [9.14, 2.82, 2.78], [7.25, 6.29, 4.26], [5.8, 4.24, 12.04], [10.3, 12.36, 3.22], [10.07, 5.57, 2.16], [7.94, 1.03, 7.58], [1.15, 2.78, 11.03], [10.17, 8.02, 9.7], [10.78, 2.37, 7.35], [7.47, 8.43, 0.99], [1.18, 10.27, 8.33], [9.95, 4.58, 5.05], [1.72, 7.47, 4.11], [0.22, 8.24, 10.37], [3.22, 8.27, 9.24], [5.01, 11.16, 4.76], [1.04, 7.16, 7.23], [8.6, 11.28, 5.61], [4.77, 0.97, 6.9], [12.74, 5.43, 9.32], [12.69, 4.61, 6.23], [6.71, 0.92, 4.26], [0.07, 4.92, 3.1], [2.55, 10.3, 1.26], [5.36, 5.99, 9.22], [9.79, 10.61, 0.73], [7.22, 11.71, 12.07], [12.75, 9.91, 3.09], [4.09, 11.17, 11.38], [1.26, 11.32, 11.11], [9.78, 0.7, 0.39], [9.64, 8.71, 2.99], [12.7, 0.26, 8.79], [10.08, 5.79, 7.74], [7.5, 3.47, 6.16], [7.01, 1.73, 1.14], [4.56, 3.39, 5.32], [4.56, 6.26, 6.07], [2.04, 0.72, 0.39], [1.56, 1.94, 6.07], [9.49, 0.81, 10.22], [4.79, 8.47, 3.11], [7.17, 5.35, 1.45], [6.15, 8.82, 6.89], [1.46, 12.71, 3.3], [2.05, 2.89, 3.24], [11.56, 7.33, 4.97], [11.22, 9.75, 7.64], [12.49, 5.39, 12.56], [4.72, 7.41, 12.83], [6.0, 8.98, 10.49], [2.15, 11.94, 6.13], [2.39, 6.13, 11.06], [4.63, 12.44, 1.87], [12.15, 2.53, 0.92], [11.9, 2.07, 4.01], [2.85, 1.04, 9.2], [11.91, 12.32, 5.77], [7.76, 6.47, 11.35]]}}, "density": {"method": "The volume that VASP's r²SCAN gave after the learned potential's quench.", "known_error": "Against 31 measured amorphous metals it was 3% high on average, and its root-mean-square error in a change was 9%.", "g_per_cm3": 6.13}, "resistivity": {"method": "Calculated by the Kubo–Greenwood formula, in r²SCAN without spin, by our plane-wave PAW DFT code, at 500 eV on a shifted 3×3×3 mesh. The formula's delta function is broadened to a half-width of 0.1 eV at 1/e of its height. The conductivity is averaged over the axes. The structure is VASP's relaxed one, with no thermal motion, so the temperature enters only by the Fermi function. Spin–orbit coupling, localisation beyond the cell, and a real sample's impurities, voids and surfaces are left out.", "known_error": "It narrowly missed our bar on 93 measured amorphous metals with under 40% of Mn, Fe and Co. It was about 10% low on average, and the root-mean-square error of the logarithm was 26% (32% among films), against 53% for one constant. By a split made afterwards, the 71 that are based on transition metals give 21% against 28%, with 83% of clearly different pairs in the right order, where our bar is 85%. All ten that measure over 300 µΩ cm came out at 0.4 to 0.7 of that. Only one of the 93 held nitrogen, and none was a boride or phosphide of an early transition metal.", "at_300_k_microohm_cm": 177.0, "at_other_broadenings_microohm_cm": {"0.05 eV": 171.0, "0.2 eV": 177.0, "0.4 eV": 167.0}, "notes_on_the_results": {"cautions": ["Among the checked alloys that were calculated at 100 to 200 µΩ cm, one constant did as well as this method (22%), so a small difference from another such alloy may not be real."]}}, "density_of_states": {"method": "Our sums over the same levels, in r²SCAN without spin, by our plane-wave PAW DFT code, each broadened by exp(−x²/s²) with s = 0.15 eV, and counting both spins.", "known_error": "It wasn't checked against measurements. A measured Sommerfeld coefficient is larger than the bare one, by the electrons' coupling to vibrations and spins.", "at_the_fermi_level_per_ev_and_atom": 0.94}, "run_times": ["r²SCAN ground state and Kubo–Greenwood sums in our DFT code (100 atoms): 294 s on 16 vCPUs (AMD EPYC)."]}